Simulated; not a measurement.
{"formula": "U3Np2PuN6", "space_group": "C2/m", "property": "band gap", "method": {"name": "HSE06, without phonons or spin–orbit coupling", "program": "dft", "known_error": "In our tests HSE06 left no gap in two magnets that are measured to have one of about 1 eV or more."}, "notes": ["The calculation keeps the crystal's symmetry, so it could miss a gap that needs orbitals or charges to order, or atoms to pair.", "The remaining notes are on the crystal's structure and ground state.", "A partly filled 5f shell has several states in r²SCAN, and a calculation can end in one that is up to 0.1 eV per atom above the lowest, with another gap and another ranking of the magnetic orders. In our tests, r²SCAN's volumes for metals with moments on uranium, plutonium or americium ran from 6% too small to 15% too large. In our tests against measurement, r²SCAN bound U₂N₃ too strongly, by 0.12 to 0.15 eV per atom, though it had UN's formation energy right.", "r²SCAN can give a metal moments that are too large, or that the real one lacks, and can choose the wrong order."], "caution": "Some of these results are doubtful; see the notes after them.", "values": {"band_gap_eV": 0.0}, "structure": {"cell": {"a": 6.029, "b": 10.524, "c": 5.994, "beta": 110.02}, "sites": [["U", "2a", 0, 0, 0], ["U", "4g", 0, 0.3338, 0], ["Np", "4h", 0, 0.1664, 0.5], ["Pu", "2d", 0, 0.5, 0.5], ["N", "4i", 0.2554, 0, 0.767], ["N", "8j", 0.2448, 0.1697, 0.2338]], "relaxed_in": "r²SCAN", "starting_structure": "a calculated one from the Alexandria database"}, "ground_state": {"method": "r²SCAN", "program": "dft", "energy_above_hull_meV_per_atom": 6, "band_gap_eV": 0.0, "band_gap_with_spin_orbit_eV": 0.0, "magnetic_order": "antiferromagnetic", "kind_of_order_is_decided_in_this_method": false}, "notes_on_the_results": {"notes": ["The moments change markedly in HSE06: one on U is 1.52 μB and has turned over, against 1.36 μB in r²SCAN.", "The remaining notes are on the crystal's structure and ground state.", "The ground state's moments on uranium, neptunium and plutonium are the spins alone, without the orbital moments that spin–orbit coupling brings. The real moments on uranium, neptunium and plutonium, and their order, may be quite different, and in many such metals they vanish.", "The magnetic order is undecided, since the lowest states are too close to rank with confidence.", "In its magnetic order, a distortion strains the crystal by up to 0.8% and shifts atoms by up to 0.01 Å, which is averaged out in the structure that is given.", "DFT can miss strong correlation in the 5f bands of uranium, neptunium and plutonium, so the real states at the Fermi level may be quite different.", "Spin–orbit coupling takes the ground state's density of states at the Fermi level from 0.56 to 0.91 per eV per atom. So large a change may come from a sharp peak, and is then unreliable."]}, "run_times": {"this_property": ["HSE06 single point with band energies, 2 runs (24 atoms, 60 k-points, bands at 15 k-points, spin-polarised): 3.3 to 5.2 h each on 32 vCPUs (Intel Xeon).", "PBEsol+U single point, 3 runs (24 atoms, 12 k-points, spin-polarised): 92 s to 19 min each on 4 vCPUs (Intel Xeon), summing to 26 min.", "PBEsol+U search for the lowest filling of the orbitals (24 atoms, 12 k-points, spin-polarised, light settings): 6.8 min on 16 vCPUs (AMD EPYC).", "HSE06 single point with band energies, with its SCF unconverged, 4 runs (24 atoms, 60 k-points, bands at 15 k-points, spin-polarised): 9.7 to 15 min each on 32 vCPUs (Intel Xeon), summing to 45 min.", "Together these used 299 vCPU-hours."]}}